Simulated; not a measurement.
{"formula": "TmRuGe", "space_group": "Pnma", "property": "surface energy and work function", "of": {"face": "(1 0 1)", "termination": "TmGe, with Tm at 0.11 Å beneath it as cut"}, "method": {"name": "r²SCAN on a slab", "program": "our DFT code", "known_error": "In our r²SCAN tests, work functions were 0.2 eV too low on average and up to 0.7 (37 faces of 16 crystals), and five elements' mean surface energies within 21% of measurement; compounds' are untested."}, "notes": ["The surface stress is rough: in our test on one face of a metal, it went from 0.8 to 1.9 N/m with the mesh and the thickness.", "The cut breaks 13.8 Tm–Ge (2.99 to 3.03 Å), 13.8 Tm–Ru (2.93 to 3.43 Å), 13.8 Tm–Tm (3.52 to 3.56 Å) and 4.6 Ru–Ge (2.56 Å) bonds per nm², for the two new faces together.", "The slab is bare and stoichiometric. A learned potential (PET-OMat) chose its cut and starting positions, from which r²SCAN relaxed it. A reconstruction may have been missed, and no other thickness was tried.", "The remaining notes are on the crystal's structure and ground state.", "Tm is calculated as trivalent, with its 4f electrons held in the core, so their moment and levels are left out. Its PAW file is pslibrary's, regenerated with an added f projector that was set by agreement with VASP."], "caution": "The crystal's structure or ground state is in some doubt; see the notes after the results.", "structure": {"cell": {"a": 6.928, "b": 4.362, "c": 7.151}, "sites": [["Tm", "4c", 0.013, 0.25, 0.1928], ["Ru", "4c", 0.3448, 0.25, 0.9376], ["Ge", "4c", 0.2044, 0.25, 0.6069]], "relaxed_in": "r²SCAN", "starting_structure": "a calculated one from the Materials Project", "slab": {"atoms": 36, "thickness_A": 14.9, "surface_cell": {"a": 4.36, "b": 9.96, "gamma": 90.0}}}, "values": {"surface_energy_J_per_m2": 1.3, "work_function_eV": 3.22, "tensile_surface_stress_averaged_over_directions_N_per_m": 1.2, "outer_atoms_move_out_from_slab_middle_A": {"Ge": -0.01, "Tm": -0.13}}, "ground_state": {"method": "r²SCAN", "program": "our DFT code", "energy_above_hull_meV_per_atom": 0, "magnetic_order_without_4f_moments": "none"}, "notes_on_the_results": {"notes": ["The remaining notes are on the crystal's structure and ground state.", "Learned potentials relaxed some other structures of this formula and put them higher, and DFT didn't calculate them, so one may still be lower."]}, "run_times": {"this_property": ["The learned potential PET-OMat, first guess at the structure, which DFT may not use (12 atoms): 8 s on 4 vCPUs (AMD EPYC).", "The learned potential PET-OMat, screening and relaxations of candidate slabs, 3 runs (at most 112 atoms): from 56 s (1 face) to 3.1 min (14 faces) on 16 vCPUs (Intel Xeon), summing to 5.0 min.", "Our DFT code, r²SCAN relaxation in a fixed cell, 3 runs (cell with vacuum): from 74 s (24 atoms, 54 k-points, 7 steps) to 1.8 min (36 atoms, 36 k-points, 6 steps) on 16 vCPUs (Intel Xeon), summing to 4.7 min.", "Our DFT code, r²SCAN single point, 6 runs: from 34 s (12 atoms, 1,040 k-points) to 98 s (36 atoms, 78 k-points, cell with vacuum) on 16 vCPUs (Intel Xeon), summing to 6.3 min.", "Together these used 4.3 vCPU-hours.", "These runs were for 3 cuts of its faces together."]}}